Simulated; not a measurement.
{"formula": "La6SnAs2Se3", "space_group": "C2/m", "property": "plasma frequency and Fermi velocity", "method": {"name": "r²SCAN+rVV10", "program": "The DFT code and BoltzTraP2 26.3.1", "known_error": "In our tests on 28 metals, its plasma frequencies missed the measured ones by 13% in the median and were mostly too high, most of all in the magnets Fe and FeSn, at 1.7 and 2.6 times the measured."}, "notes": ["BoltzTraP2 interpolated the bands from 457 irreducible k-points. The sums over the Fermi surface are at 300 K, without spin–orbit coupling. The plasma frequency is Drude's, unscreened. All electrons are taken to have one mean free path λ, which isn't calculated. Correlations that make electrons heavier are left out."], "structure": {"cell": {"a": 19.109, "b": 4.397, "c": 8.758, "beta": 102.97}, "sites": [["La", "4i", 0.1686, 0, 0.0908], ["La", "4i", 0.1689, 0, 0.5781], ["La", "4i", 0.4975, 0, 0.7434], ["Sn", "2a", 0, 0, 0], ["As", "4i", 0.3316, 0, 0.6641], ["Se", "2c", 0, 0, 0.5], ["Se", "4i", 0.3338, 0, 0.1683]], "relaxed_in": "r²SCAN+rVV10", "starting_structure": "a calculated one from the Alexandria database"}, "values": {"plasma_frequency_eV": 3.25, "rms_fermi_velocity_1e5_m_per_s": 5.98, "resistivity_times_mean_free_path_1e-16_ohm_m2": 29.2, "lowest_plasma_frequency_eV": 3.13, "highest_plasma_frequency_eV": 3.42, "resistivity_times_mean_free_path_along_best_axis_1e-16_ohm_m2": 27.9, "resistivity_times_mean_free_path_along_worst_axis_1e-16_ohm_m2": 30.9}, "ground_state": {"method": "r²SCAN+rVV10", "program": "dft", "energy_above_hull_meV_per_atom": 18, "magnetic_order": "none"}, "notes_on_the_results": {"notes": ["The plasma frequency is 3.42 eV at 15° from the normal to the bc plane, 3.18 at 15° from c and 3.13 along b, with a root mean square of 3.25. On their own k-mesh, these sums have 0.34 states per eV and atom at the Fermi level.", "The resistivity times λ is 27.9 × 10⁻¹⁶ Ω m² at 15° from [101], 29.0 along b and 30.9 at 26° from [10−1], with a harmonic mean of 29.2."]}, "run_times": {"this_property": ["r²SCAN+rVV10 single point with band energies, 5 runs (12 atoms, 144 k-points): from 21 s (bands at 69 k-points) to 48 s (bands at 320 k-points) on 16 vCPUs (AMD EPYC), summing to 3.2 min.", "BoltzTraP2, band interpolation and Boltzmann transport, 3 runs (12 atoms, 4 bands): from 3 s (69 irreducible k-points) to 4 s (457 irreducible k-points) on 4 vCPUs (AMD EPYC), summing to 11 s.", "Together these used 52 vCPU-minutes."]}}